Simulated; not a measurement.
{"formula": "YBiOS2", "space_group": "P4/nmm", "property": "one free layer's structure and bands, and the energy to peel it off the crystal", "method": {"name": "r²SCAN+rVV10, with HSE06 for the gap that is marked so", "program": "dft", "known_error": "In our tests its exfoliation energies lay within the wide scatter of measurements for three crystals and 35% under the one measurement for a fourth, the gaps of 11 monolayers were on average a fifth narrower than tunnelling spectra give on a substrate (which itself narrows them), and the ionisation energies of three dichalcogenides were within 0.15 eV of the usual values on a substrate, so that with the narrow gaps their affinities came out 0.4 to 0.6 eV too large, while wide-gap BN's ionisation energy was 1.5 eV too small. Those tests were all without HSE06."}, "notes": ["The layer's other figures leave out spin–orbit coupling.", "The layer was relaxed with about 14 Å of vacuum between its images, keeping its symmetry, and wasn't tested for distortions or unstable vibrations. Its cell is converged to about 0.3% by its stress, with any steps made between relaxations in fixed cells.", "The space group and the ground state are the bulk crystal's, as are the sizes of the errors in the later notes, though their warnings about the method hold for the layer too.", "The remaining notes are on the crystal's structure and ground state.", "The ground state's two gaps alone don't show whether spin–orbit coupling has inverted the bands.", "Without spin–orbit coupling, the gap in r²SCAN+rVV10 of a compound of Pb, Bi or Po can be far wider than the real one, as it is in PbTe and Bi₂Te₃.", "With spin–orbit coupling a gap in r²SCAN+rVV10 is usually too narrow, unless the bands are inverted, so it needn't be nearer the real one than the gap without."], "caution": "Some of these results are doubtful; see the notes after them.", "structure": {"free_layer": {"layer_group_in_its_standard_setting": "p4/nmm", "cell": {"a": 3.895, "b": 3.895, "gamma": 90.0}, "columns": ["element", "x", "y", "height_Å"], "atoms": [["Y", 0.5, 0.5, -1.115], ["Y", 0.0, 0.0, 1.115], ["Bi", 0.0, 0.0, -5.047], ["Bi", 0.5, 0.5, 5.047], ["O", 0.0, 0.5, 0.0], ["O", 0.5, 0.0, 0.0], ["S", 0.5, 0.5, -5.458], ["S", 0.0, 0.0, -2.553], ["S", 0.5, 0.5, 2.553], ["S", 0.0, 0.0, 5.458]], "relaxed_in": "r²SCAN+rVV10"}, "bulk_crystal": {"origin_choice": 2, "cell": {"a": 3.903, "c": 13.933}, "sites": [["Y", "2c", 0.25, 0.25, 0.0796], ["Bi", "2c", 0.25, 0.25, 0.6363], ["O", "2a", 0.75, 0.25, 0], ["S", "2c", 0.25, 0.25, 0.3933], ["S", "2c", 0.25, 0.25, 0.8164]], "relaxed_in": "r²SCAN+rVV10", "starting_structure": "a calculated one from the Open Quantum Materials Database"}}, "values": {"exfoliation_energy_meV_per_Å2": 35.1, "exfoliation_energy_meV_per_atom": 53, "layer_band_gap_eV": 0.98, "layer_gap_is_direct": true, "layer_valence_top_at": "X", "layer_conduction_bottom_at": "X", "layer_band_gap_hse06_eV": 1.15, "layer_band_gap_with_spin_orbit_eV": 0.33, "layer_ionisation_energy_eV": 5.0, "layer_electron_affinity_eV": 4.02, "layer_magnetic_order": "none", "layer_thickness_between_outermost_nuclei_Å": 10.92, "layer_strain_when_freed_percent": -0.2, "layer_spacing_in_the_crystal_Å": 13.93, "shortest_contact_between_layers_Å": 3.39}, "ground_state": {"method": "r²SCAN+rVV10", "program": "dft", "energy_above_hull_meV_per_atom": 56, "magnetic_order": "none"}, "notes_on_the_results": {"notes": ["Where the edges lie is less sure than the gap, since other valleys may come close.", "In HSE06, by the DFT code, at the same positions and without spin–orbit coupling, the layer's gap is 1.15 eV, direct or nearly so. The crystal's gap in HSE06 is 1.10 eV.", "In the DFT code's r²SCAN+rVV10, the layer's gap is 0.33 eV with spin–orbit coupling and 0.98 eV without. The gaps alone don't show whether it has inverted the bands.", "The shortest contact between the crystal's layers is Bi–S, which may be partly a chemical bond, unlike those in the van der Waals crystals of our tests."]}, "run_times": {"this_property": ["r²SCAN+rVV10 single point, 6 runs (10 atoms): from 8 s (64 k-points, cell with vacuum) to 23 s (192 k-points) on 4 vCPUs (AMD EPYC), summing to 88 s.", "r²SCAN+rVV10 single point (10 atoms, 192 k-points): 9 s on 16 vCPUs (AMD EPYC).", "r²SCAN+rVV10 relaxation in a fixed cell, 3 runs (10 atoms, 64 k-points, cell with vacuum): from 6 s (3 steps) to 11 s (6 steps) on 16 vCPUs (AMD EPYC), summing to 25 s.", "r²SCAN+rVV10 single point, 2 runs (10 atoms, cell with vacuum): 10 s (49 k-points) and 11 s (64 k-points) on 4 vCPUs (AMD EPYC).", "r²SCAN+rVV10 single point with band energies, 2 runs (10 atoms, 64 k-points, bands at 62 k-points, cell with vacuum): 9 to 10 s each on 16 vCPUs (AMD EPYC).", "r²SCAN+rVV10 single point with band energies, 4 runs (10 atoms, 64 k-points, cell with vacuum): from 12 s (bands at 7 k-points) to 19 s (bands at 15 k-points) on 4 vCPUs, summing to 63 s.", "HSE06 single point with band energies, 2 runs (10 atoms): 15 s (98 k-points, bands at 1 k-point) and 18 s (50 k-points, bands at 4 k-points) on 16 vCPUs (AMD EPYC).", "r²SCAN+rVV10+SOC single point with band energies, 2 runs (10 atoms, 49 k-points, cell with vacuum): 9 s (bands at 11 k-points) and 9 s (with a search for the band edges over many further k-points) on 16 vCPUs (AMD EPYC).", "Together these used 39 vCPU-minutes."]}}